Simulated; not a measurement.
{"material": "amorphous Si₃₅Ge₂₉Se₃₆", "family": "infrared chalcogenide glasses", "design": {"base": "Ge", "second": "Se", "second_percent": 36, "third": "Si", "third_percent": 35, "fourth": null, "fourth_percent": 0}, "nominal_atomic_percent": {"Ge": 29.0, "Se": 36.0, "Si": 35.0}, "method": "One cell of this glass, which learned potentials quenched from the melt and DFT then relaxed. One cell's values scatter about the glass's. The melts were cooled under a load, which was chosen to bring six trial glasses near their measured densities. So fast a quench leaves more disorder than a real glass has, and the composition may really crystallise or unmix. VASP then calculated the cells in r²SCAN+rVV10 at one k-point, without spin. A cell counts as relaxed if no force is over 0.15 eV/Å. A learned potential proposes how the ions follow a strain or a field, and directions in which it slides are pinned. That can leave one cell's modulus a fifth too high. The moduli are Voigt's averages, an upper bound. Neighbours are counted within 0.4 Å of the sum of their covalent radii but not across four-membered rings, and their means are over the atoms. The mean bond length averages each kind of bond's median. The formation energy is from the elements' crystals and molecules, whose runs had their own cutoff and k-meshes, with no correction. The electrons' responses are plain r²SCAN's. The spectrum is of independent electrons on a finer mesh, with the empty bands raised by HSE06's shift. Tauc's line is fitted where α is 100,000 to 400,000 per cm. The index is at 1550 nm, from that spectrum alone. The index leaves out the defects' absorption, below the Tauc gap or under 0.25 eV in r²SCAN. A nearly gapless cell's index can be a fifth from the others'.", "check_against_measurements": {"summary": "Against measurements on chalcogenide films and glasses, this method's mean error, and its root-mean-square error in a change, were: density 3% low and 4% (32 cases, and 1 with no value); Young's modulus 14% low and 20% (32 cases); index 7% high and 11% (18 cases); dielectric constant κ 4% high and 24% (8 cases, and 2 with no value); Tauc gap 22% low and 29% (27 cases). Over amorphous materials of all sorts, they were 1% high and 2% for 50 bond lengths, and 1% high and 13% for 53 coordination numbers. Between like materials the Tauc gap did no better than predicting no change. There were too few cases to judge dielectric constant κ. No formation energy or thermal conductivity was compared.", "properties": {"density": {"bar": "met", "least_change_taken_as_resolved": "10%"}, "Young's modulus": {"bar": "missed, with an error in a change of 20%, against a bar of 13% and 44% for predicting no change", "least_change_taken_as_resolved": "22%"}, "refractive index": {"bar": "missed, with an error in a change of 11%, against a bar of 3.5% and 22% for predicting no change", "least_change_taken_as_resolved": "13%"}, "mean bond length": {"bar": "missed, with an error in a change of 2.7% among films, against a bar of 2% and 22% for predicting no change", "least_change_taken_as_resolved": "4%"}, "mean coordination number": {"bar": "missed, with an error in a change of 13% (15% among films), against a bar of 10% and 69% for predicting no change", "least_change_taken_as_resolved": "17%"}}, "failed": {"Tauc gap, between like materials": "an error in a change of 29%, against a bar of 9% and 24% for predicting no change"}}, "atoms_in_the_cell": {"Ge": 29, "Se": 36, "Si": 35}, "density_g_per_cm3": 3.946, "youngs_modulus_gpa": 46.995, "mean_coordination": 3.28, "mean_bond_length_angstrom": 2.388, "formation_energy_ev_per_atom": -0.079, "static_dielectric_constant": 11.943, "refractive_index": 3.261, "tauc_gap_ev": 1.074, "bulk_modulus_gpa": 31.91, "shear_modulus_gpa": 18.73, "electronic_dielectric_constant": 9.653, "hse06_gap_between_levels_at_gamma_ev": 1.178, "failures": [], "structure_from_the_learned_potential": {"cubic_cell_side_angstrom": 13.579, "positions_angstrom": {"Ge": [[13.313, 4.626, 5.229], [4.097, 4.436, 1.609], [7.034, 5.797, 10.102], [6.249, 7.793, 8.814], [6.919, 0.284, 10.055], [0.034, 3.916, 8.743], [2.799, 3.596, 3.464], [5.838, 4.41, 6.724], [12.407, 5.493, 7.307], [0.927, 1.024, 6.108], [13.004, 2.159, 4.49], [11.866, 13.389, 3.587], [12.721, 3.817, 11.01], [3.115, 4.025, 11.149], [8.659, 6.688, 6.288], [0.606, 8.962, 4.91], [8.889, 9.127, 6.088], [0.953, 11.772, 10.572], [2.435, 7.376, 5.041], [3.435, 11.893, 9.653], [3.439, 3.948, 7.078], [13.125, 1.572, 8.103], [12.426, 10.329, 10.86], [10.253, 3.66, 10.873], [4.282, 1.887, 4.374], [9.054, 5.72, 11.412], [13.284, 7.606, 8.144], [4.677, 9.542, 10.25], [12.562, 7.857, 10.518]], "Se": [[9.752, 4.249, 1.135], [9.212, 5.86, 4.122], [7.033, 9.911, 4.74], [6.729, 2.558, 13.029], [1.592, 11.262, 12.842], [5.206, 5.886, 11.78], [5.658, 2.369, 9.712], [6.579, 13.177, 2.166], [8.286, 9.462, 11.619], [2.242, 1.615, 10.399], [2.346, 8.506, 10.272], [10.607, 12.496, 5.594], [3.52, 8.123, 7.025], [4.042, 8.107, 3.284], [13.333, 0.772, 0.268], [10.213, 1.468, 11.881], [0.344, 8.907, 1.444], [11.039, 7.553, 0.149], [12.527, 5.81, 3.251], [8.158, 1.891, 4.888], [4.938, 9.684, 12.684], [11.425, 11.084, 12.987], [10.83, 10.934, 9.165], [0.885, 2.522, 2.62], [10.69, 1.71, 7.565], [4.851, 12.909, 11.481], [0.323, 11.339, 7.639], [10.082, 0.294, 1.947], [6.362, 12.94, 7.801], [0.783, 11.123, 3.909], [0.473, 5.147, 0.589], [7.792, 9.687, 8.263], [8.263, 9.744, 1.331], [2.924, 12.868, 1.996], [10.901, 9.339, 3.386], [3.626, 11.794, 5.846]], "Si": [[10.965, 10.272, 5.513], [6.25, 6.738, 6.613], [3.226, 1.592, 6.532], [10.365, 6.994, 9.901], [5.451, 7.574, 13.352], [1.453, 7.207, 0.436], [4.608, 2.382, 0.328], [6.243, 4.45, 2.703], [1.866, 13.353, 0.025], [2.021, 7.103, 8.438], [10.14, 5.672, 7.917], [12.507, 1.56, 11.84], [6.25, 3.181, 4.693], [9.853, 9.481, 13.282], [9.543, 3.474, 8.59], [7.722, 3.16, 1.43], [3.709, 6.77, 1.148], [2.299, 4.798, 8.964], [1.006, 4.908, 11.945], [2.146, 4.971, 5.272], [4.637, 0.827, 2.228], [3.409, 0.972, 12.33], [7.494, 7.579, 1.022], [9.177, 6.223, 0.1], [1.381, 12.24, 5.805], [12.801, 8.055, 3.295], [12.878, 9.501, 6.764], [7.268, 6.491, 3.082], [0.129, 0.464, 10.205], [4.135, 13.199, 7.602], [7.117, 3.76, 8.678], [9.498, 9.177, 9.728], [8.161, 1.211, 2.692], [6.095, 7.831, 4.542], [0.984, 7.213, 11.712]]}}, "structure_relaxed_by_dft": {"cubic_cell_side_angstrom": 13.566, "positions_angstrom": {"Ge": [[13.291, 4.661, 5.227], [4.056, 4.436, 1.6], [6.997, 5.853, 10.062], [6.101, 7.843, 8.794], [6.889, 0.182, 9.94], [0.011, 3.919, 8.76], [2.77, 3.585, 3.473], [5.857, 4.408, 6.717], [12.42, 5.54, 7.319], [0.849, 1.059, 6.042], [12.907, 2.217, 4.445], [11.821, 13.435, 3.61], [12.706, 3.802, 11.053], [3.096, 4.042, 11.165], [8.69, 6.705, 6.255], [0.605, 8.934, 4.927], [8.899, 9.133, 6.056], [0.984, 11.751, 10.51], [2.451, 7.343, 5.054], [3.432, 11.73, 9.59], [3.443, 3.938, 7.087], [13.087, 1.594, 8.095], [12.446, 10.329, 10.812], [10.246, 3.669, 10.901], [4.258, 1.853, 4.369], [9.037, 5.745, 11.38], [13.326, 7.649, 8.173], [5.437, 10.061, 10.323], [12.568, 7.873, 10.508]], "Se": [[9.721, 4.174, 1.079], [9.21, 5.817, 4.1], [7.007, 9.899, 4.714], [6.682, 2.497, 13.012], [1.613, 11.208, 12.796], [5.327, 5.734, 11.893], [5.674, 2.324, 9.671], [6.522, 13.151, 2.185], [8.296, 9.423, 11.601], [2.234, 1.649, 10.376], [2.645, 8.233, 10.436], [10.506, 12.504, 5.559], [3.511, 8.134, 7.059], [4.048, 8.151, 3.273], [13.261, 0.66, 0.291], [10.208, 1.439, 11.85], [0.319, 8.912, 1.456], [11.061, 7.474, 0.147], [12.455, 5.803, 3.249], [8.158, 1.915, 4.869], [4.833, 9.642, 12.72], [11.47, 11.046, 12.972], [10.796, 10.976, 9.178], [0.871, 2.475, 2.598], [10.639, 1.715, 7.552], [4.799, 12.892, 11.433], [0.189, 11.455, 7.625], [10.045, 0.275, 1.955], [6.287, 12.894, 7.669], [0.618, 11.137, 3.911], [0.638, 5.104, 0.692], [7.802, 9.693, 8.199], [8.328, 9.735, 1.322], [2.905, 12.8, 1.98], [10.907, 9.369, 3.367], [3.52, 11.761, 5.822]], "Si": [[10.952, 10.29, 5.5], [6.293, 6.742, 6.612], [3.16, 1.579, 6.525], [10.378, 7.022, 9.88], [5.495, 7.573, 13.315], [1.466, 7.231, 0.442], [4.553, 2.361, 0.321], [6.208, 4.435, 2.686], [1.817, 13.294, 0.015], [2.063, 7.104, 8.528], [10.143, 5.682, 7.909], [12.501, 1.506, 11.838], [6.224, 3.171, 4.681], [9.904, 9.429, 13.243], [9.547, 3.494, 8.608], [7.682, 3.136, 1.415], [3.744, 6.803, 1.152], [2.272, 4.787, 8.966], [0.99, 4.936, 11.989], [2.147, 4.973, 5.283], [4.577, 0.805, 2.213], [3.356, 0.953, 12.299], [7.504, 7.596, 1.036], [9.158, 6.199, 0.105], [1.293, 12.264, 5.762], [12.778, 8.03, 3.294], [12.862, 9.524, 6.782], [7.261, 6.46, 3.069], [0.142, 0.448, 10.19], [4.041, 13.153, 7.604], [7.119, 3.776, 8.692], [9.485, 9.189, 9.677], [8.117, 1.193, 2.689], [6.09, 7.804, 4.529], [1.008, 7.218, 11.687]]}}, "run_times": ["melt and quench on a learned NEP in LAMMPS, and an anneal on PET-MAD-S 1.6, 6 runs (100 atoms): 1,094 to 1,544 s each on 4 vCPUs (AMD EPYC, Intel Xeon).", "r²SCAN+rVV10 relaxation in VASP, 6 runs (100 atoms): 377 to 606 s each on 16 vCPUs (AMD EPYC, Intel Xeon).", "r²SCAN response to a field in VASP, 4 runs (100 atoms): 836 to 1,603 s each on 16 vCPUs (AMD EPYC, Intel Xeon).", "r²SCAN+rVV10 force constants in VASP, 4 runs (100 atoms): 348 to 495 s each on 16 vCPUs (AMD EPYC).", "r²SCAN+rVV10 elastic constants in VASP, 6 runs (100 atoms): 544 to 857 s each on 16 vCPUs (AMD EPYC, Intel Xeon).", "HSE06 levels in VASP, 4 runs (100 atoms): 97 to 169 s each on 16 vCPUs (AMD EPYC, Intel Xeon).", "r²SCAN optical spectrum in VASP, 4 runs (100 atoms): 295 to 584 s each on 16 vCPUs (AMD EPYC, Intel Xeon)."]}